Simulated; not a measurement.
{"formula": "Sn2GeTe3", "space_group": "P-3m1", "property": "refractive index and optical absorption", "method": {"name": "r²SCAN+rVV10 by independent particles, moved to HSE06's gap, without excitons, local fields, phonons or spin–orbit coupling", "program": "dft"}, "notes": ["The remaining notes are on the crystal's structure and ground state.", "The ground state's two gaps alone don't show whether spin–orbit coupling has inverted the bands."], "caution": "Some of these results are doubtful; see the notes after them.", "structure": {"cell": {"a": 4.376, "c": 10.744}, "sites": [["Sn", "2d", "1/3", "2/3", 0.3258], ["Ge", "1a", 0, 0, 0], ["Te", "1b", 0, 0, 0.5], ["Te", "2d", "1/3", "2/3", 0.8475]], "relaxed_in": "r²SCAN+rVV10", "starting_structure": "a calculated one from the Materials Project"}, "values": {"refractive_index_at_589_nm": null, "onset_of_direct_absorption_at_1_per_μm_eV": null}, "ground_state": {"method": "r²SCAN+rVV10", "program": "dft", "energy_above_hull_meV_per_atom": 21, "magnetic_order": "none"}, "notes_on_the_results": {"notes": ["The unshifted direct gap is under 0.15 eV. The dipoles grow as one over that gap, and a shift doesn't shrink them, so the absorption near the edge can be far too high. So none of the figures in these notes is given as a value.", "Optical spectrum by independent particles, in the DFT code with r²SCAN+rVV10, without excitons, local fields, phonons or spin–orbit coupling. Every transition is moved up by 0.15 eV, which makes the least direct gap 0.28 eV, as in HSE06. That is also its band gap.", "The transition across r²SCAN+rVV10's least direct gap, at A, is allowed: its Kane energy 2|p|²/m is 13.35 eV, as a mean over polarisations (19 across c and 2.0 along c). That is summed over the 3 transitions within about 0.03 eV of the lowest.", "Averaged over polarisations, absorption reaches 1 per μm (10⁴ cm⁻¹) at 0.36 eV, which is 0.08 eV above the band gap of 0.28 eV, and 10 per μm at 0.69 eV. At 589 nm (2.10 eV) it is 141 per μm.", "The polarisations' onsets lie close together: their spread, from where one reaches 1 per μm to where all do, is 0.01 eV.", "Up to 7 eV, the mean ε₂ has a peak of 94 at 1.7 eV.", "With the ions held, the mean permittivity is 59.87 in the static limit, for a long-wave index of 7.74 and a birefringence of 0.029. At 589 nm the mean refractive index is 2.80 (2.80 across c and 2.79 along c), with a birefringence of 0.013. That photon's energy lies above the direct gap, so the index there is the real part of a complex one, and can change fast with the wavelength. The mean index doesn't rise from 656 nm to 486, where it is 5.08 and 3.06, so it has no Abbe number.", "Sunlight (AM1.5G) offers 69.0 mA/cm² above the band gap of 0.28 eV, of which a film 500 nm thick on a mirror, with no reflection at its front, absorbs 68.0. With only the radiative loss of a perfect absorber with that gap, the film's efficiency would be 4.1%.", "The shift exceeds the gap that it corrects, so the strength of the absorption near the edge is uncertain.", "The remaining notes are on the crystal's structure and ground state.", "Learned potentials relaxed some other structures of this formula and put them higher, and DFT didn't calculate them, so one may still be lower.", "In r²SCAN+rVV10, a gap as narrow as this crystal's is often half the real one, or less."], "on_the_method": {"known_error": "Our tests don't cover a spectrum that fails its checks."}}, "run_times": {"this_property": ["HSE06 single point with band energies, 4 runs (6 atoms, 72 k-points): from 16 s to 21 s (both of those: bands at 3 k-points) on 16 vCPUs (AMD EPYC), summing to 77 s.", "r²SCAN+rVV10 single point with independent-particle optics, 2 runs (6 atoms, 243 k-points): 13 s (1 k-point for the optics, 9 empty bands) and 8.2 min (32 empty bands) on 4 vCPUs (AMD EPYC).", "Together these used 54 vCPU-minutes."]}}